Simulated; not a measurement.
{"formula": "ZrGeO4", "space_group": "I4_1/a", "property": "a calculation that gave no result", "of": {"calculation": "a search for hops in a learned potential", "settings": {"ion": "Zr", "by": "interstitial"}}, "method": {"name": "a search for hops in a learned potential, for the crystal as relaxed in r²SCAN", "program": "UPET 0.3.1, and the DFT code"}, "notes": ["The remaining notes are on the crystal's structure and ground state.", "The gap in r²SCAN is typically 20 to 30% too narrow, by our tests."], "structure": {"origin_choice": 2, "cell": {"a": 4.872, "c": 10.595}, "sites": [["Zr", "4a", 0, 0.25, 0.125], ["Ge", "4b", 0, 0.25, 0.625], ["O", "16f", 0.172, 0.0166, 0.2935]], "relaxed_in": "r²SCAN", "starting_structure": "a measured one from the Crystallography Open Database"}, "ground_state": {"method": "r²SCAN", "program": "dft", "energy_above_hull_meV_per_atom": 0, "magnetic_order": "none"}, "notes_on_the_results": {"notes": ["No barrier is given for interstitial Zr in all three directions, since the search in the learned potential failed to reach the saddle of a hop that may decide the barrier, and a second search, in PET-OMat, gave no sound path either. So DFT had no sound path to calculate. The search ran in the learned potential PET-MAD, in a supercell of 96 atoms that repeats every 9.7 Å, with the crystal's lattice held. The interstitial and its saddles were then relaxed again in a cell of 192 atoms (12.6 Å), whose energies are given. The potential has no notion of charge. The interstitial is at (0.00, 0.25, 0.52), with 6 O at 1.94 to 2.27 Å, 2 more O at 2.56 Å and 3 Ge at 2.89 to 3.00 Å (1 atom of Ge has moved 1.8 Å). Energies are counted from the interstitial's lowest form. The lowest hop is one of 2.47 Å in the ac plane, with its saddle at 2.99 eV. Of 2 candidate hops, 1 was followed to a saddle. Halfway along, and roughly relaxed by the potential in the smaller cell, one hop whose saddle wasn't reached lies at 2.00 eV. The search broke down there, so that is no result. Its band had its highest image at 28.88 eV when given up, which is no result either. The search was then repeated with PET-OMat as the potential. As the potential relaxes them, without DFT, the hops that it followed to a saddle cross the crystal in all three directions at 3.28 eV, which fails a check and may be far off. That figure doesn't count as a value. Halfway along, and roughly relaxed by the potential in the smaller cell, one hop whose saddle wasn't reached lies at 0.75 eV. The search broke down there, so that is no result. Its band had its highest image at 64.11 eV when given up, which is no result either. Every barrier, place, length and energy here, but the perfect crystal's, comes from structures that the learned potential relaxed and DFT didn't. Fixed settings of the search for hops, unless a run says otherwise: BFGS relaxes the defect's forms to 0.015 eV/Å or for 150 steps, whichever comes first. A band starts with 5 to 9 images between its ends, and has springs of 1 eV/Å² and the improved tangent. FIRE moves it to 0.3 eV/Å or for 25 steps, and then, with its top image climbing and looser limits for the others, to 0.04 eV/Å or for 80 steps. A band that passes a resting place is split there. A top image that hasn't settled is then moved on its own, by BFGS. A hop is given up if its ends relax to other places, if over 0.12 eV/Å is left on its top image, or if an atom jumps over 2.2 Å between images. In a larger cell BFGS relaxes each form and saddle to 0.01 eV/Å or for 110 steps, with a saddle kept from moving along its band. Any band still running 120 minutes into the search is stopped, and so is any relaxation at 180 minutes. In the supercell the potential has 2.95 eV for the saddle that limits its own easiest path, and on the same structures, with no atom moved, a second potential, PET-OMat, has 2.44 eV."]}, "run_times": {"this_calculation": ["The learned potential PET-MAD, relaxations and nudged elastic bands for an interstitial's hops (97 atoms, at least 1 path, minima and saddles relaxed again with 193 atoms): 26 min on 16 vCPUs (Intel Xeon).", "The learned potential PET-OMat, relaxations and nudged elastic bands for an interstitial's hops (97 atoms, at least 5 paths, minima and saddles relaxed again with 193 atoms): 94 min on 16 vCPUs (Intel Xeon).", "Together these used 32 vCPU-hours."]}}